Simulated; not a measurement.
{"series": "Al(CH3CH(CH2)CH3)2(Me-amd)* → Al(CH3CH(CH2)CH3)(Me-amd)* + CH3CH(CH2)CH3* (CH3CH(CH2)CH3 is isobutyl, C4H9) (Me-amd is N,N'-dimethylacetamidinate, C4H9N2), on the clean faces of conductors", "what_changes": "the face", "about": "These values are gathered from the members' own records, and the series may have further members that aren't given here. A pair of members is compared in the methods that have both. The methods disagree on it if two put it in opposite orders, each by more than any stated margin, and it's otherwise too close to tell if one is within that margin. Signs are counted likewise. A percentage is null where the mean size is within the margin. Agreement between methods doesn't show that they're right.", "quantities": [{"quantity": "the reaction's energy, in eV", "methods_and_checks": ["Plane-wave PAW DFT. rev-vdW-DF2 made the structures and vibrations, from starts that learned potentials proposed, and r²SCAN+rVV10, optB88-vdW and RPBE are single points on those structures. optB88-vdW is close kin to rev-vdW-DF2, so their agreement shows little, and RPBE has no dispersion, so it binds large fragments too weakly. A star marks what is adsorbed. Each fragment is alone in its cell on a clean face, where a film that grows is crowded and rough. Energies are electronic, with no zero-point energy unless they say so. Against 9 binding energies of H, O and small molecules on Ru, Rh and Ir, derived from measurements, the mean absolute error was 0.33 eV (29% of the mean size) in rev-vdW-DF2, 0.49 (43%) in r²SCAN+rVV10, 0.33 (29%) in optB88-vdW and 0.29 (25%) in RPBE. In rev-vdW-DF2, all of them were too strong. RPBE's error is mostly that of NH₃ and two alkanes, which it binds too weakly or not at all. In rev-vdW-DF2, 7 differences between them of over 0.2 eV (0.61 on average) were 25% off, and 100% had the right sign. So rev-vdW-DF2 missed our pass mark (0.2 eV and 25%, with differences under 50% off and 85% right in sign). Trends between faces are barely tested. No measured case had a halogen, a precursor or a large ligand, or was on Mo or a compound. In all 26 whole reactions that were checked against tabulated enthalpies (of metal halides, carbonyls and RuO₄), all four methods put the way from the gaseous precursor to the film too far uphill, by a mean 1.6 to 1.9 eV a molecule (47% to 57% of the mean size). Their spread doesn't show this error, and how it's shared among the steps is unknown."], "members": [{"member": "Al₃Sc(111)", "rev-vdW-DF2": -0.23, "r²SCAN+rVV10": -0.28, "optB88-vdW": -0.14, "RPBE": -0.6}, {"member": "CoAl(110)", "note": "Al(CH3CH(CH2)CH3)2(Me-amd)* had the program's warning on its electronic state: unconfirmed nonmagnetic state.", "rev-vdW-DF2": -0.54, "r²SCAN+rVV10": -0.64, "optB88-vdW": -0.4, "RPBE": -1.04}, {"member": "IrAl(110)", "rev-vdW-DF2": -0.58, "r²SCAN+rVV10": -0.59, "optB88-vdW": -0.55, "RPBE": -0.78}, {"member": "NiAl(100)", "rev-vdW-DF2": -0.9, "r²SCAN+rVV10": -0.88, "optB88-vdW": -0.88, "RPBE": -1.1}, {"member": "NiAl(110)", "rev-vdW-DF2": -0.18, "r²SCAN+rVV10": -0.27, "optB88-vdW": -0.09, "RPBE": -0.44}, {"member": "Ni₂Al₃(10-11)", "rev-vdW-DF2": -0.99, "r²SCAN+rVV10": -1.02, "optB88-vdW": -0.96, "RPBE": -1.02}, {"member": "RhAl(110)", "rev-vdW-DF2": -0.39, "r²SCAN+rVV10": -0.34, "optB88-vdW": -0.36, "RPBE": -0.91}, {"member": "RuAl(100)", "rev-vdW-DF2": -0.27, "r²SCAN+rVV10": 0.12, "optB88-vdW": -0.37, "RPBE": -0.53}, {"member": "RuAl(110)", "rev-vdW-DF2": -0.46, "r²SCAN+rVV10": -0.44, "optB88-vdW": -0.36, "RPBE": -0.81}, {"member": "η₂-CuAl(001)", "rev-vdW-DF2": -1.0, "r²SCAN+rVV10": -1.02, "optB88-vdW": -0.98, "RPBE": -1.02}, {"member": "θ-CuAl₂(001)", "rev-vdW-DF2": -0.19, "r²SCAN+rVV10": -0.23, "optB88-vdW": -0.09, "RPBE": -0.27}, {"member": "θ-CuAl₂(101)", "rev-vdW-DF2": -0.27, "r²SCAN+rVV10": -0.48, "optB88-vdW": -0.18, "RPBE": -0.55}], "agreement": {"margin": 0.05, "all methods but RPBE": {"on_each_member's_sign": {"agree": 11, "disagree": 1}, "on_each_pair's_order": {"agree": 48, "disagree": 5, "too_close_to_tell": 13}}, "all methods": {"on_each_member's_sign": {"agree": 11, "disagree": 1}, "on_each_pair's_order": {"agree": 42, "disagree": 10, "too_close_to_tell": 14}}, "r²SCAN+rVV10 against rev-vdW-DF2": {"on_each_member's_sign": {"agree": 11, "disagree": 1}, "on_each_pair's_order": {"agree": 54, "disagree": 3, "too_close_to_tell": 9}, "mean_difference": -0.00583, "mean_absolute_difference_as_percent_of_the_mean_size": 17.2, "mean_absolute_difference_in_changes_between_members_as_percent_of_their_mean_size": 39.3}, "optB88-vdW against rev-vdW-DF2": {"on_each_member's_sign": {"agree": 12, "disagree": 0}, "on_each_pair's_order": {"agree": 52, "disagree": 0, "too_close_to_tell": 14}, "mean_difference": 0.0533, "mean_absolute_difference_as_percent_of_the_mean_size": 14.0, "mean_absolute_difference_in_changes_between_members_as_percent_of_their_mean_size": 19.1}, "RPBE against rev-vdW-DF2": {"on_each_member's_sign": {"agree": 12, "disagree": 0}, "on_each_pair's_order": {"agree": 51, "disagree": 4, "too_close_to_tell": 11}, "mean_difference": -0.256, "mean_absolute_difference_as_percent_of_the_mean_size": 51.2, "mean_absolute_difference_in_changes_between_members_as_percent_of_their_mean_size": 54.6}}}, {"quantity": "the barrier, as the rise from the reactants to the highest of them, the top and the products, in eV", "methods_and_checks": ["Plane-wave PAW DFT. rev-vdW-DF2 made the structures and vibrations, from starts that learned potentials proposed, and r²SCAN+rVV10, optB88-vdW and RPBE are single points on those structures. optB88-vdW is close kin to rev-vdW-DF2, so their agreement shows little, and RPBE has no dispersion, so it binds large fragments too weakly. A star marks what is adsorbed. Each fragment is alone in its cell on a clean face, where a film that grows is crowded and rough. Energies are electronic, with no zero-point energy unless they say so. Against 15 barriers of small molecules on Ru, Rh, Ir and NiAl, derived from measurements (three are those of functionals that match molecular beams, one of them RPBE), the mean absolute error was 0.41 eV (46% of the mean size) in rev-vdW-DF2, 0.50 (55%) in r²SCAN+rVV10, 0.35 (39%) in optB88-vdW and 0.16 (18%) in RPBE. On average rev-vdW-DF2 put the 7 from the gas 0.56 eV (77%) too low, the 5 splittings on the surface 0.29 eV (31%) too low and the 3 recombinations 0.28 eV (22%) too high. In rev-vdW-DF2, 29 differences between them of over 0.2 eV (0.87 on average) were 58% off, and 86% had the right sign. So rev-vdW-DF2 missed our pass mark (0.2 eV and 25%, with differences under 50% off and 85% right in sign). RPBE met it. Trends between faces are barely tested. No measured case had a halogen, a precursor or a large ligand, or was on Mo or a silicide. In all 26 whole reactions that were checked against tabulated enthalpies (of metal halides, carbonyls and RuO₄), all four methods put the way from the gaseous precursor to the film too far uphill, by a mean 1.6 to 1.9 eV a molecule (47% to 57% of the mean size). Their spread doesn't show this error, and how it's shared among the steps is unknown."], "members": [{"member": "Al₃Sc(111)", "r²SCAN+rVV10": 0.84, "optB88-vdW": 0.8, "RPBE": 0.84}, {"member": "CoAl(110)", "note": "Al(CH3CH(CH2)CH3)2(Me-amd)* had the program's warning on its electronic state: unconfirmed nonmagnetic state. On a rigid slab the saddle has no imaginary mode, so its lowest one is left out of the rates.", "rev-vdW-DF2": 0.39, "r²SCAN+rVV10": 0.33, "optB88-vdW": 0.51, "RPBE": 0.57}, {"member": "IrAl(110)", "note": "The Al–C distance is already 2.56 Å in the minimum before this saddle, which is past what counts as a bond.", "rev-vdW-DF2": 0.25, "r²SCAN+rVV10": 0.34, "optB88-vdW": 0.23, "RPBE": 0.2}, {"member": "NiAl(100)", "note": "The saddle's mode hardly changes the reacting Al–C distance, so it's mainly another motion, such as a turn, a slide or an approach to the slab.", "rev-vdW-DF2": 0.09, "r²SCAN+rVV10": 0.07, "optB88-vdW": 0.12, "RPBE": 0.17}, {"member": "NiAl(110)", "rev-vdW-DF2": 0.28, "r²SCAN+rVV10": 0.27, "optB88-vdW": 0.3, "RPBE": 0.33}, {"member": "Ni₂Al₃(10-11)", "rev-vdW-DF2": 0.41, "r²SCAN+rVV10": 0.41, "optB88-vdW": 0.52, "RPBE": 0.69}, {"member": "RhAl(110)", "rev-vdW-DF2": 0.39, "r²SCAN+rVV10": 0.38, "optB88-vdW": 0.39, "RPBE": 0.32}, {"member": "RuAl(100)", "rev-vdW-DF2": 0.61, "r²SCAN+rVV10": 0.68, "optB88-vdW": 0.61, "RPBE": 0.44}, {"member": "RuAl(110)", "rev-vdW-DF2": 0.43, "r²SCAN+rVV10": 0.53, "optB88-vdW": 0.49, "RPBE": 0.51}, {"member": "η₂-CuAl(001)", "rev-vdW-DF2": 0.42, "r²SCAN+rVV10": 0.33, "optB88-vdW": 0.5, "RPBE": 0.41}, {"member": "θ-CuAl₂(001)", "rev-vdW-DF2": 0.7, "r²SCAN+rVV10": 0.69, "optB88-vdW": 0.78, "RPBE": 0.87}, {"member": "θ-CuAl₂(101)", "rev-vdW-DF2": 0.37, "r²SCAN+rVV10": 0.28, "optB88-vdW": 0.39, "RPBE": 0.32}]}]}